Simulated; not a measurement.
{"series": "The ions of P(SiMe3)X2, in the gas", "what_changes": "the ligand X", "about": "These values are gathered from the members' own records, and the series may have further members that aren't given here. A pair of members is compared in the methods that have both. The methods disagree on it if two put it in opposite orders, each by more than any stated margin, and it's otherwise too close to tell if one is within that margin. Signs are counted likewise. A percentage is null where the mean size is within the margin. Agreement between methods doesn't show that they're right.", "quantities": [{"quantity": "the vertical ionisation energy, in eV", "methods_and_checks": ["Single points in PySCF, in a triple-zeta basis with diffuse functions (quadruple zeta for CCSD(T)), on ωB97X-D3(BJ) structures, with a shared spin–orbit shift and, unless the value is vertical, zero-point energy. A member may never have been made. The check that follows covers only the members that are marked as within it. On 58 measured vertical ionisation energies of main-group molecules (all closed-shell, and mostly halides, hydrides and organics), ωB97M-V is off by a mean of 0.14 eV (1.3%), which passes the limit of 3% that was set beforehand, as do its trends."], "members": [{"member": "PH2(SiMe3) (X = H)", "ωB97M-V": 9.11, "PBE0-D3(BJ)": 8.96, "r²SCAN-D4": 8.89, "B2GP-PLYP-D3(BJ)": 9.05, "CCSD(T)": 9.19}, {"member": "PMe2(SiMe3) (X = Me)", "ωB97M-V": 8.02, "PBE0-D3(BJ)": 7.86, "r²SCAN-D4": 7.79, "B2GP-PLYP-D3(BJ)": 7.97, "CCSD(T)": 8.11}, {"member": "P(SiMe3)Cl2 (X = Cl)", "ωB97M-V": 8.71, "PBE0-D3(BJ)": 8.56, "r²SCAN-D4": 8.42, "B2GP-PLYP-D3(BJ)": 8.67, "CCSD(T)": 8.8}], "agreement": {"margin": 0.05, "all methods": {"on_each_member's_sign": {"agree": 3, "disagree": 0}, "on_each_pair's_order": {"agree": 3, "disagree": 0}}, "PBE0-D3(BJ) against ωB97M-V": {"on_each_member's_sign": {"agree": 3, "disagree": 0}, "on_each_pair's_order": {"agree": 3, "disagree": 0}, "mean_difference": -0.153, "mean_absolute_difference_as_percent_of_the_mean_size": 1.8, "mean_absolute_difference_in_changes_between_members_as_percent_of_their_mean_size": 0.9}, "r²SCAN-D4 against ωB97M-V": {"on_each_member's_sign": {"agree": 3, "disagree": 0}, "on_each_pair's_order": {"agree": 3, "disagree": 0}, "mean_difference": -0.247, "mean_absolute_difference_as_percent_of_the_mean_size": 2.9, "mean_absolute_difference_in_changes_between_members_as_percent_of_their_mean_size": 6.4}, "B2GP-PLYP-D3(BJ) against ωB97M-V": {"on_each_member's_sign": {"agree": 3, "disagree": 0}, "on_each_pair's_order": {"agree": 3, "disagree": 0}, "mean_difference": -0.05, "mean_absolute_difference_as_percent_of_the_mean_size": 0.6, "mean_absolute_difference_in_changes_between_members_as_percent_of_their_mean_size": 1.8}, "CCSD(T) against ωB97M-V": {"on_each_member's_sign": {"agree": 3, "disagree": 0}, "on_each_pair's_order": {"agree": 3, "disagree": 0}, "mean_difference": 0.0867, "mean_absolute_difference_as_percent_of_the_mean_size": 1.0, "mean_absolute_difference_in_changes_between_members_as_percent_of_their_mean_size": 0.9}}}, {"quantity": "the adiabatic ionisation energy, in eV", "methods_and_checks": ["Single points in PySCF, in a triple-zeta basis with diffuse functions (quadruple zeta for CCSD(T)), on ωB97X-D3(BJ) structures, with a shared spin–orbit shift and, unless the value is vertical, zero-point energy. A member may never have been made. Each ion has the lowest form that any start reached. Other isomers weren't searched for, and may lie lower. The check that follows covers only the members that are marked as within it. On 34 measured adiabatic ionisation energies of main-group molecules (mostly small hydrides, halides and alkyls, and none of Ga, In, Sn or Zn), ωB97M-V is off by a mean of 0.16 eV (1.6%), which passes the limit of 3% that was set beforehand, as do its trends."], "members": [{"member": "PH2(SiMe3) (X = H)", "ωB97M-V": 8.29, "PBE0-D3(BJ)": 8.15, "r²SCAN-D4": 8.11, "B2GP-PLYP-D3(BJ)": 8.19, "CCSD(T)": 8.34}, {"member": "PMe2(SiMe3) (X = Me)", "ωB97M-V": 7.29, "PBE0-D3(BJ)": 7.1, "r²SCAN-D4": 7.04, "B2GP-PLYP-D3(BJ)": 7.21, "CCSD(T)": 7.37}, {"member": "P(SiMe3)Cl2 (X = Cl)", "ωB97M-V": 8.12, "PBE0-D3(BJ)": 7.96, "r²SCAN-D4": 7.88, "B2GP-PLYP-D3(BJ)": 8.07, "CCSD(T)": 8.21}], "agreement": {"margin": 0.05, "all methods": {"on_each_member's_sign": {"agree": 3, "disagree": 0}, "on_each_pair's_order": {"agree": 3, "disagree": 0}}, "PBE0-D3(BJ) against ωB97M-V": {"on_each_member's_sign": {"agree": 3, "disagree": 0}, "on_each_pair's_order": {"agree": 3, "disagree": 0}, "mean_difference": -0.163, "mean_absolute_difference_as_percent_of_the_mean_size": 2.1, "mean_absolute_difference_in_changes_between_members_as_percent_of_their_mean_size": 5.0}, "r²SCAN-D4 against ωB97M-V": {"on_each_member's_sign": {"agree": 3, "disagree": 0}, "on_each_pair's_order": {"agree": 3, "disagree": 0}, "mean_difference": -0.223, "mean_absolute_difference_as_percent_of_the_mean_size": 2.8, "mean_absolute_difference_in_changes_between_members_as_percent_of_their_mean_size": 7.0}, "B2GP-PLYP-D3(BJ) against ωB97M-V": {"on_each_member's_sign": {"agree": 3, "disagree": 0}, "on_each_pair's_order": {"agree": 3, "disagree": 0}, "mean_difference": -0.0767, "mean_absolute_difference_as_percent_of_the_mean_size": 1.0, "mean_absolute_difference_in_changes_between_members_as_percent_of_their_mean_size": 5.0}, "CCSD(T) against ωB97M-V": {"on_each_member's_sign": {"agree": 3, "disagree": 0}, "on_each_pair's_order": {"agree": 3, "disagree": 0}, "mean_difference": 0.0733, "mean_absolute_difference_as_percent_of_the_mean_size": 0.9, "mean_absolute_difference_in_changes_between_members_as_percent_of_their_mean_size": 4.0}}}, {"quantity": "the peak of the total cross section for ionisation by electrons, in Å²", "methods_and_checks": ["The binary-encounter-Bethe (BEB) model, on PySCF's Hartree–Fock orbitals with its threshold moved to DFT's ionisation energy, or on G₀W₀'s levels from ωB97X-D3(BJ). Both have core potentials beyond Ne. On 13 measured peak cross sections of main-group molecules (etchants, CO2 and halides of Si, Ga, Ge and Sn), BEB on Hartree–Fock's levels is off by a mean of 1.54 Å² (20.6%), and it misses the limits that were set beforehand (20% in values, 50% in their differences, and 85% of those with the right sign). On those 13, BEB on G₀W₀'s levels is off by 22.7%, and misses the limits too. On 7 more (alcohols, oxides of nitrogen and C2H2), which are too few to judge, the two are off by 12.5% and 20.6%, or 16.1% and 19.5% with a rough value for SiMe4."], "members": [{"member": "PH2(SiMe3) (X = H)", "BEB on Hartree–Fock's levels": 16.3, "BEB on G₀W₀'s levels": 18.0}, {"member": "PMe2(SiMe3) (X = Me)", "BEB on Hartree–Fock's levels": 21.7, "BEB on G₀W₀'s levels": 24.1}, {"member": "P(SiMe3)Cl2 (X = Cl)", "BEB on Hartree–Fock's levels": 21.1, "BEB on G₀W₀'s levels": 23.7}], "agreement": {"BEB on G₀W₀'s levels against BEB on Hartree–Fock's levels": {"on_each_member's_sign": {"agree": 3, "disagree": 0}, "on_each_pair's_order": {"agree": 3, "disagree": 0}, "mean_difference": 2.23, "mean_absolute_difference_as_percent_of_the_mean_size": 11.3, "mean_absolute_difference_in_changes_between_members_as_percent_of_their_mean_size": 16.7}}}, {"quantity": "the mean static electronic polarisability, in Å³", "methods_and_checks": ["ωB97M-V without its VV10 term, in PySCF, with all electrons in x2c-TZVPPall and diffuse functions. The polarisability is the electronic part alone, from the dipole in small static fields. The check that follows covers only the members that are marked as within it. On 16 measured polarisabilities (of hydrides, halides, three metallocenes and OsO4), ωB97M-V is off by a mean of 0.31 Å³ (3.6%), which passes the limit of 6% that was set beforehand, as do its trends."], "members": [{"member": "PH2(SiMe3) (X = H)", "ωB97M-V": 14.1}, {"member": "PMe2(SiMe3) (X = Me)", "ωB97M-V": 17.7}, {"member": "P(SiMe3)Cl2 (X = Cl)", "ωB97M-V": 17.6}]}]}